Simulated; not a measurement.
{"material": "HfO2 with Yb on 12.5% of the cation sites and compensating vacancies on 3.12% of the O sites, stress-free", "wanted": "its permittivity, stiffness and piezoelectric constants", "series": ["HfO2 with 4 X on cation sites and 2 anion vacancies, in a cell of 32 formula units, stress-free: the element X changes", "Fluorite oxides with 4 Yb on cation sites and 2 anion vacancies, in a cell of 32 formula units, stress-free: the host changes", "HfO2 with 2n Yb on cation sites and n anion vacancies, in a cell of 32 formula units, stress-free: the number n changes"], "method": "Plane-wave PAW DFT in our DFT code, at 0 K, in a neutral periodic cell of 32 formula units, Hf28Yb4O62, with a smooth cutoff centred at 570 eV (510 in HSE06). Structures were searched with the learned potential PET-MAD, and relaxed on the forces of r²SCAN+rVV10. The cations are in one fixed quasi-random arrangement. Vacancies and guest anions are on the lowest sites that a search of each stress-free phase found. The search for the tetragonal phase leans against forms in which Hf and Zr lose their eighth bond, so such a form can lie lower. The cell's edges are relaxed and its angles held, but for the monoclinic one. The 4f shell of Yb is held in the core. Values in r²SCAN, PBEsol, LDA and HSE06 are each relaxed again in that functional, on its own lattice. Gaps are between the last filled and the first empty level on four k-points that include Γ, after a search for lower electronic states. Optical permittivities and Born charges are by perturbation theory, on k-points that our DFT code refines. The ions' harmonic response, the stiffness and the Berry phases are by finite differences on the k-point (¼, ¼, ¼), and in HSE06 on those four points.", "definitions": "Permittivities are relative and at fixed strain, stiffnesses are at fixed field, and piezoelectric constants are the proper ones. All are those of one domain, with no part from moving walls, hopping defects or a change of phase. Axes 1, 2 and 3 are x, y and z, which lie along or near each cell's a, b and c. In the polar phase a is the long axis, and c points along the polarisation as counted from the fluorite structure. The tetragonal phase has a cell like the fluorite's, and its fourfold axis is that of its largest shift, which is usually a. d33f is along c, with the plane across it clamped. A mean is a third of the trace. The effective polar frequency is that at which one vibration with all the Born charges' strength would give the ions' part of the permittivity. The shifts are means along axis 3, for a field or a strain along it, and linearity is tested only there. Coordinations are Hoppe's effective ones.", "known_errors": ["Mean errors of r²SCAN+rVV10 against measurements at room temperature, with marks that were set beforehand: monoclinic and polar fluorites' static permittivity, 17% on 4 values (mark 25%); bulk yttria-stabilised zirconia's static permittivity, 21% on 4 values (mark 20%) and 44% on 1 change with doping, which misses; doped tetragonal and cubic films' static permittivity, 41% on 6 values (mark 25%), which misses; yttria-stabilised zirconia's optical permittivity, 9% on 1 value (mark 10%).", "For HfO2 and its alloys alone, the sizes were off by these amounts: static permittivity −31 to +145% (8 values).", "For ZrO2 and its alloys alone, the sizes were off by these amounts: static permittivity −11 to +27% (6 values); optical permittivity +9% (1 value).", "Laboratories differ by up to about half on these permittivities. Stiffnesses, piezoelectric constants, strained films and uncompensated vacancies weren't checked against measurements.", "Against denser k-meshes, in one or two doped cells, the semilocal permittivities, stiffnesses and e33 moved by 0.2% at most, and the shears' e by under 2%, but the one k-point splits tetragonal HfO2's two equal principal values by up to 6%.", "In 16 polar cells VASP, along our DFT code's patterns of shifts, differed on average by 2.9% in the ions' part of ε33, 3.7% in e33 and 0.6% in C33.", "In 3 doped hafnias, the standard deviation between two or three quasi-random arrangements was 0 to 2% in the monoclinic phase's mean static permittivity, 1 to 5% in the polar one's, 18 to 39% in the tetragonal one's and 7 to 43% in e33.", "In 5 doped zirconias, the standard deviation between two or three quasi-random arrangements was 0 to 1% in the monoclinic phase's mean static permittivity, 1 to 10% in the polar one's, 2 to 7% in the tetragonal one's and 3 to 32% in e33."], "doubts": ["Some of these results are doubtful; see the notes after them."], "phases": {"polar orthorhombic (Pca2₁)": {"mean_static_permittivity": {"r²SCAN+rVV10": 21.9, "r²SCAN": 22.1, "PBEsol": 23.4, "LDA": 22.7, "HSE06": 21.6}, "static_permittivity_11_22_33": {"r²SCAN+rVV10": [18.9, 21.9, 24.9], "r²SCAN": [19.1, 22.6, 24.5], "PBEsol": [20.1, 23.6, 26.6], "LDA": [19.5, 22.8, 25.6], "HSE06": [18.6, 21.7, 24.4]}, "mean_optical_permittivity": {"r²SCAN+rVV10": 4.59, "r²SCAN": 4.57, "PBEsol": 4.98, "LDA": 5.0, "HSE06": 4.29}, "e33_C_per_m2": {"r²SCAN+rVV10": -0.66, "r²SCAN": -0.62, "PBEsol": -0.58, "LDA": -0.74, "HSE06": -0.54}, "e31_C_per_m2": {"r²SCAN+rVV10": -0.03, "r²SCAN": -0.52, "PBEsol": 0.1, "LDA": 0.39, "HSE06": -0.39}, "e32_C_per_m2": {"r²SCAN+rVV10": -1.05, "r²SCAN": -1.02, "PBEsol": -0.97, "LDA": -0.95, "HSE06": -0.93}, "e15_C_per_m2": {"r²SCAN+rVV10": 0.25, "r²SCAN": 0.1, "PBEsol": 0.26, "LDA": 0.34, "HSE06": 0.12}, "e24_C_per_m2": {"r²SCAN+rVV10": 0.67, "r²SCAN": 0.64, "PBEsol": 0.7, "LDA": 0.81, "HSE06": 0.59}, "d33_pm_per_V": {"r²SCAN+rVV10": -1.1, "r²SCAN": -0.7, "PBEsol": -1.0, "LDA": -1.7, "HSE06": -0.5}, "d31_pm_per_V": {"r²SCAN+rVV10": 2.4, "r²SCAN": 0.1, "PBEsol": 3.1, "LDA": 3.6, "HSE06": 0.4}, "d32_pm_per_V": {"r²SCAN+rVV10": -3.3, "r²SCAN": -2.5, "PBEsol": -3.5, "LDA": -3.3, "HSE06": -2.4}, "d15_pm_per_V": {"r²SCAN+rVV10": 4.3, "r²SCAN": 1.7, "PBEsol": 5.2, "LDA": 5.4, "HSE06": 2.2}, "d24_pm_per_V": {"r²SCAN+rVV10": 8.4, "r²SCAN": 8.1, "PBEsol": 9.5, "LDA": 10.9, "HSE06": 7.4}, "d33f_pm_per_V": {"r²SCAN+rVV10": -1.47, "r²SCAN": -1.46, "PBEsol": -1.26, "LDA": -1.68, "HSE06": -1.2}, "C11_C22_C33_GPa": {"r²SCAN+rVV10": [356, 393, 397], "r²SCAN": [348, 389, 395], "PBEsol": [336, 375, 379], "LDA": [367, 400, 403], "HSE06": [335, 394, 397]}, "C23_C13_C12_GPa": {"r²SCAN+rVV10": [135, 118, 152], "r²SCAN": [132, 111, 143], "PBEsol": [131, 114, 145], "LDA": [142, 133, 162], "HSE06": [131, 104, 137]}, "C44_C55_C66_GPa": {"r²SCAN+rVV10": [80, 62, 108], "r²SCAN": [79, 63, 105], "PBEsol": [74, 56, 101], "LDA": [76, 67, 106], "HSE06": [80, 60, 104]}, "Hill_bulk_and_shear_moduli_GPa": {"r²SCAN+rVV10": [216, 95], "r²SCAN": [211, 95], "PBEsol": [206, 89], "LDA": [226, 95], "HSE06": [206, 95]}, "gap_eV": {"r²SCAN+rVV10": 4.28, "r²SCAN": 4.33, "PBEsol": 3.83, "LDA": 3.83, "HSE06": 5.44}, "lattice_constants_A": {"r²SCAN+rVV10": [5.234, 5.048, 5.098], "r²SCAN": [5.251, 5.06, 5.112], "PBEsol": [5.231, 5.048, 5.095], "LDA": [5.179, 5.008, 5.051], "HSE06": [5.25, 5.066, 5.115]}, "what_explains_them_in_r²SCAN+rVV10": {"volume_per_cation_site_A3": 33.68, "density_g_per_cm3": 10.296, "by_element": {"Yb": {"coordination": 6.7, "bond_A": 2.259, "bader_charge_e": 2.22, "mean_born_charge_e": 3.87, "shift_against_O_pm_per_MV_per_cm": 0.93, "shift_against_O_pm_per_percent_of_strain": -0.98}, "Hf": {"coordination": 6.5, "bond_A": 2.123, "bader_charge_e": 2.72, "mean_born_charge_e": 5.13, "shift_against_O_pm_per_MV_per_cm": 0.9, "shift_against_O_pm_per_percent_of_strain": -0.57}, "O": {"coordination": 3.4, "bond_A": 2.135, "bader_charge_e": -1.37, "mean_born_charge_e": -2.57}}, "largest_shear_stress_that_the_held_shape_leaves_GPa": 0.9, "anions'_mean_polar_shift_A": 0.242, "vacancies'_and_guest_anions'_sites": [{"what": "anion vacancy", "bonded_sites": ["Hf", "Hf", "Yb"], "nearest_dopant_A": 2.0, "nearest_vacancy_A": 5.8}, {"what": "anion vacancy", "bonded_sites": ["Hf", "Hf", "Hf"], "nearest_dopant_A": 3.4, "nearest_vacancy_A": 5.8}], "effective_polar_frequency_per_cm": 290, "ions'_part_of_the_permittivity_33": {"linear": 20.3, "between fields of ±1 MV/cm": 20.3}, "with_the_ions_clamped": {"e33_C_per_m2": 0.5, "C33_GPa": 438}, "ions'_part_of_e33_C_per_m2": {"linear": -1.16, "between strains of ±0.5%": -1.17}}}, "tetragonal (P4₂/nmc)": {"mean_static_permittivity": {"r²SCAN+rVV10": 25.5, "r²SCAN": 26.3, "PBEsol": 28.6, "LDA": 29.3, "HSE06": 26.2}, "static_permittivity's_principal_values": {"r²SCAN+rVV10": [23.8, 24.7, 28.1], "r²SCAN": [24.4, 25.6, 29.0], "PBEsol": [25.8, 29.0, 31.0], "LDA": [24.5, 27.2, 36.1], "HSE06": [23.8, 26.2, 28.6]}, "mean_optical_permittivity": {"r²SCAN+rVV10": 4.64, "r²SCAN": 4.62, "PBEsol": 5.04, "LDA": 5.07, "HSE06": 4.35}, "gap_eV": {"r²SCAN+rVV10": 4.72, "r²SCAN": 4.76, "PBEsol": 4.26, "LDA": 4.28, "HSE06": 6.01}, "lattice_constants_A": {"r²SCAN+rVV10": [5.101, 5.093, 5.112], "r²SCAN": [5.123, 5.115, 5.117], "PBEsol": [5.099, 5.09, 5.109], "LDA": [5.051, 5.041, 5.06], "HSE06": [5.114, 5.106, 5.127]}, "share_of_Hf_and_Zr_with_eight_bonds_of_those_that_vacancies_allow": {"r²SCAN+rVV10": 0.29, "r²SCAN": 0.24, "PBEsol": 0.48, "LDA": 0.52, "HSE06": 0.48}, "no_value": {"r²SCAN+rVV10": "It's unstable against some strain, so nothing that rests on its stiffness is given."}, "note": "In r²SCAN+rVV10 it's nearer to the cubic phase than to the tetragonal one.", "what_explains_them_in_r²SCAN+rVV10": {"volume_per_cation_site_A3": 33.2, "density_g_per_cm3": 10.443, "by_element": {"Yb": {"coordination": 7.6, "bond_A": 2.295, "bader_charge_e": 2.23, "mean_born_charge_e": 3.94, "shift_against_O_pm_per_MV_per_cm": 0.75}, "Hf": {"coordination": 6.7, "bond_A": 2.133, "bader_charge_e": 2.73, "mean_born_charge_e": 5.17, "shift_against_O_pm_per_MV_per_cm": 0.86}, "O": {"coordination": 3.5, "bond_A": 2.151, "bader_charge_e": -1.38, "mean_born_charge_e": -2.59}}, "largest_shear_stress_that_the_held_shape_leaves_GPa": 0.6, "anions'_mean_tetragonal_shift_along_a_b_c_A": [0.13, 0.03, 0.13], "vacancies'_and_guest_anions'_sites": [{"what": "anion vacancy", "bonded_sites": ["Hf", "Hf", "Hf", "Hf"], "nearest_dopant_A": 4.2, "nearest_vacancy_A": 5.7}, {"what": "anion vacancy", "bonded_sites": ["Hf", "Hf", "Hf", "Hf"], "nearest_dopant_A": 4.2, "nearest_vacancy_A": 5.7}], "effective_polar_frequency_per_cm": 266, "ions'_part_of_the_permittivity_33": {"linear": 21.2, "between fields of ±1 MV/cm": 21.4}}}, "monoclinic (P2₁/c)": {"mean_static_permittivity": {"r²SCAN+rVV10": 16.4, "r²SCAN": 16.8, "PBEsol": 17.4, "LDA": 16.6, "HSE06": 16.3}, "static_permittivity's_principal_values": {"r²SCAN+rVV10": [14.0, 17.0, 18.4], "r²SCAN": [14.4, 17.3, 18.8], "PBEsol": [14.8, 17.8, 19.5], "LDA": [14.1, 17.0, 18.6], "HSE06": [14.1, 16.7, 18.1]}, "mean_optical_permittivity": {"r²SCAN+rVV10": 4.44, "r²SCAN": 4.41, "PBEsol": 4.79, "LDA": 4.82, "HSE06": 4.14}, "Hill_bulk_and_shear_moduli_GPa": {"r²SCAN+rVV10": [199, 94]}, "gap_eV": {"r²SCAN+rVV10": 4.05, "r²SCAN": 4.14, "PBEsol": 3.67, "LDA": 3.59, "HSE06": 5.27}, "lattice_constants_A": {"r²SCAN+rVV10": [5.304, 5.147, 5.184], "r²SCAN": [5.327, 5.167, 5.189], "PBEsol": [5.305, 5.15, 5.183], "LDA": [5.253, 5.103, 5.144], "HSE06": [5.333, 5.179, 5.186]}, "what_explains_them_in_r²SCAN+rVV10": {"angles_deg": [90.0, 90.0, 99.3], "volume_per_cation_site_A3": 34.92, "density_g_per_cm3": 9.93, "by_element": {"Yb": {"coordination": 6.5, "bond_A": 2.229, "bader_charge_e": 2.2, "mean_born_charge_e": 3.81, "shift_against_O_pm_per_MV_per_cm": 0.48}, "Hf": {"coordination": 6.5, "bond_A": 2.119, "bader_charge_e": 2.71, "mean_born_charge_e": 5.06, "shift_against_O_pm_per_MV_per_cm": 0.49}, "O": {"coordination": 3.4, "bond_A": 2.13, "bader_charge_e": -1.37, "mean_born_charge_e": -2.53}}, "largest_shear_stress_that_the_held_shape_leaves_GPa": 0.9, "vacancies'_and_guest_anions'_sites": [{"what": "anion vacancy", "bonded_sites": ["Hf", "Hf", "Yb"], "nearest_dopant_A": 2.0, "nearest_vacancy_A": 5.6}, {"what": "anion vacancy", "bonded_sites": ["Hf", "Hf", "Hf"], "nearest_dopant_A": 3.6, "nearest_vacancy_A": 5.6}], "effective_polar_frequency_per_cm": 342, "ions'_part_of_the_permittivity_33": {"linear": 12.4, "between fields of ±1 MV/cm": 12.4}}}}, "changes": {"from": "HfO2, stress-free", "the polar phase's mean static permittivity": {"r²SCAN+rVV10": 1.0, "r²SCAN": 0.5, "PBEsol": 1.1, "LDA": 1.6, "HSE06": 0.8, "methods_agree_on_the_sign": "yes"}, "the polar phase's e33, in C/m²": {"r²SCAN+rVV10": 0.74, "r²SCAN": 0.65, "PBEsol": 0.76, "LDA": 0.73, "HSE06": 0.76, "methods_agree_on_the_sign": "yes"}, "the polar phase's d33 with its plane clamped, in pm/V": {"r²SCAN+rVV10": 1.95, "r²SCAN": 1.64, "PBEsol": 2.16, "LDA": 1.96, "HSE06": 1.91, "methods_agree_on_the_sign": "yes"}, "the tetragonal phase's mean static permittivity": {"r²SCAN+rVV10": -54.1, "r²SCAN": -95.8, "PBEsol": -56.8, "LDA": -26.9, "HSE06": -55.1, "methods_agree_on_the_sign": "yes"}, "the monoclinic phase's mean static permittivity": {"r²SCAN+rVV10": -0.9, "r²SCAN": -0.8, "PBEsol": -0.8, "LDA": -0.9, "HSE06": -0.7, "methods_agree_on_the_sign": "yes"}}, "r²SCAN+rVV10_structure_of_the_polar_phase": {"cell_A": [[10.469, 0.0, 0.0], [0.0, 10.097, 0.0], [0.0, 0.0, 10.195]], "fractional_positions": {"Yb": "0.9848 0.9955 0.0006; 0.7632 0.4807 0.7289; 0.4963 0.4862 0.5013; 0.5148 0.2572 0.2498", "Hf": "0.9830 0.9903 0.5059; 0.0147 0.7574 0.7551; 0.0184 0.7582 0.2490; 0.9792 0.4933 0.9963; 0.9920 0.4947 0.4945; 0.0170 0.2584 0.7517; 0.0202 0.2611 0.2491; 0.7647 0.9893 0.7510; 0.7643 0.9925 0.2591; 0.7408 0.7702 0.0178; 0.7348 0.7561 0.5006; 0.7681 0.4918 0.2491; 0.7349 0.2601 0.9998; 0.7586 0.2545 0.4840; 0.4819 0.9932 0.9990; 0.4767 0.9787 0.4813; 0.4965 0.7643 0.7438; 0.5121 0.7519 0.2429; 0.4829 0.4931 0.0077; 0.5095 0.2633 0.7684; 0.2613 0.9957 0.7502; 0.2615 0.9924 0.2469; 0.2322 0.7580 0.9992; 0.2292 0.7554 0.5028; 0.2691 0.4922 0.7513; 0.2680 0.4899 0.2539; 0.2311 0.2642 0.0060; 0.2383 0.2604 0.5034", "O": "0.8588 0.8518 0.8776; 0.8795 0.8491 0.6284; 0.8653 0.8585 0.3813; 0.8768 0.8552 0.1370; 0.9174 0.5975 0.8219; 0.8233 0.5847 0.5457; 0.9373 0.5906 0.3125; 0.8140 0.5941 0.0672; 0.8698 0.3475 0.8726; 0.8956 0.3539 0.6158; 0.8782 0.3592 0.3675; 0.8843 0.3605 0.1223; 0.9290 0.0901 0.8117; 0.8144 0.0867 0.5786; 0.9215 0.1033 0.3384; 0.8121 0.1029 0.0938; 0.6150 0.8612 0.8727; 0.6223 0.9051 0.6199; 0.6116 0.8752 0.3733; 0.6319 0.9036 0.1267; 0.6052 0.6408 0.6280; 0.6805 0.6544 0.3258; 0.5731 0.6618 0.0687; 0.6131 0.4008 0.8731; 0.6326 0.3282 0.6190; 0.6393 0.3888 0.3732; 0.6359 0.3982 0.1201; 0.6761 0.1493 0.8259; 0.6599 0.1283 0.3649; 0.5653 0.1616 0.0578; 0.3591 0.8608 0.8723; 0.3768 0.8583 0.6194; 0.3625 0.8496 0.3743; 0.3843 0.8566 0.1222; 0.4365 0.5978 0.8335; 0.3282 0.6036 0.5857; 0.4336 0.5894 0.3168; 0.3188 0.5964 0.0770; 0.3668 0.3601 0.8814; 0.3847 0.3530 0.6364; 0.3655 0.3560 0.3811; 0.3756 0.3603 0.1255; 0.4337 0.0863 0.8192; 0.3408 0.1004 0.5737; 0.4251 0.0781 0.3180; 0.3173 0.0912 0.0693; 0.1179 0.8914 0.8702; 0.1323 0.8959 0.6239; 0.1124 0.8961 0.3754; 0.1368 0.8874 0.1269; 0.1792 0.6551 0.8235; 0.0681 0.6593 0.5767; 0.1810 0.6566 0.3286; 0.0636 0.6621 0.0677; 0.1165 0.3960 0.8757; 0.1396 0.3971 0.6250; 0.1218 0.3925 0.3752; 0.1309 0.4030 0.1268; 0.1832 0.1609 0.8261; 0.0757 0.1547 0.5760; 0.1810 0.1575 0.3253; 0.0731 0.1669 0.0801"}}, "notes_on_the_results": {"doubts": ["In every method the tetragonal cell has distorted with the cell's own period, and only 24 to 52% of the Hf and Zr that could have eight bonds keep them. That can halve its permittivity.", "In r²SCAN+rVV10 the tetragonal cell would deform if it were wholly free, so its permittivity is only that of a held cell. The other methods weren't tested for that.", "The tetragonal phase's atoms moved further after its cell was relaxed, which leaves a stress of 0.7 GPa in r²SCAN+rVV10."]}, "run_times": ["one phase's search with PET-MAD, and its r²SCAN+rVV10 relaxations in our DFT code, 2 runs (94 atoms): 1,444 to 1,446 s each on 4 vCPUs (AMD EPYC).", "one phase's search with PET-MAD, and its r²SCAN+rVV10 relaxations in our DFT code, 4 runs (94 atoms): 1,009 to 2,761 s each on 8 vCPUs (AMD EPYC).", "r²SCAN+rVV10 relaxations and responses to fields and strains, for 3 phases, in our DFT code (94 atoms): 3,912 s on 16 vCPUs (AMD EPYC).", "the phases relaxed again in r²SCAN, in our DFT code, with steps from PET-MAD (94 atoms): 220 s on 8 vCPUs (AMD EPYC).", "r²SCAN relaxations and responses to fields and strains, for 3 phases, in our DFT code (94 atoms): 1,443 s on 16 vCPUs (AMD EPYC).", "the phases relaxed again in PBEsol, in our DFT code, with steps from PET-MAD (94 atoms): 110 s on 8 vCPUs (AMD EPYC).", "PBEsol relaxations and responses to fields and strains, for 3 phases, in our DFT code (94 atoms): 1,295 s on 16 vCPUs (AMD EPYC).", "the phases relaxed again in LDA, in our DFT code, with steps from PET-MAD (94 atoms): 126 s on 8 vCPUs (AMD EPYC).", "LDA relaxations and responses to fields and strains, for 3 phases, in our DFT code (94 atoms): 1,087 s on 16 vCPUs (AMD EPYC).", "HSE06 relaxations and responses to fields and strains, for 3 phases, in our DFT code (94 atoms): 480 s on one H200."]}